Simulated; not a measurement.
{"formula": "IrAlSi", "space_group": "Pmn2_1", "property": "optical response and colour of a metal", "method": {"name": "r²SCAN", "program": "dft", "known_error": "In our tests on 21 metals, its reflectance near 633 nm missed the measured one by 4 percentage points in the median, but by 19 to 28 in copper, TiN and AuAl₂, and in an earlier test by 38 in VN."}, "notes": ["The spectrum is that of independent particles, without local fields or spin–orbit coupling. The free electrons' damping isn't calculated, but taken as 0.1 eV. The transitions between bands are smeared by 0.1 eV, and their lifetimes, which would smooth peaks and dips, are left out.", "A reflectance is a flat surface's at normal incidence, and the colour is that of its mirror reflection in daylight. They and ε are means over polarisations. The film is free-standing and has that mean ε, and the sunlight is AM1.5G. The sphere is far smaller than the wavelength, and a value for a range is a mean over photon energy.", "The lowest plasmon is taken as the first energy at which ε₁ rises through zero with an ε₂ under 2, or under 5 if that zero is sharp. The strongest peak of energy loss can lie far higher. Over 8 eV ε₁ often grazes zero, so the plasmon can be many eV wide, and another zero could have counted. Its energy hasn't been tested against measurement."], "structure": {"cell": {"a": 3.583, "b": 6.232, "c": 7.705}, "sites": [["Ir", "2a", 0, 0.026, 0], ["Ir", "2a", 0, 0.4434, 0.2013], ["Al", "2a", 0, 0.2272, 0.6962], ["Al", "2a", 0, 0.6723, 0.4786], ["Si", "2a", 0, 0.0755, 0.3114], ["Si", "2a", 0, 0.6445, 0.9187]], "relaxed_in": "r²SCAN", "starting_structure": "a guess, made by putting other elements into another crystal's structure, and relaxing or resizing it with learned potentials"}, "values": {"unscreened_plasma_energy_of_free_electrons_eV": 4.03, "least_unscreened_plasma_energy_over_polarisations_eV": 3.25, "polarisation_of_plasmon_and_onset": "along a", "lowest_plasmon_eV": 20.96, "interband_onset_eV": null, "reflectance_percent": {"450 nm": 41, "550 nm": 43, "633 nm": 39, "650 nm": 40}, "permittivity_at_633_nm": {"ε1": 11, "ε2": 9.2}, "interband_ε2": {"0.5 eV": 26, "0.75 eV": 11, "1 eV": 9.8, "1.25 eV": 14, "1.5 eV": 8.3, "2 eV": 9.1, "3 eV": 14, "5 eV": 13}, "colour_CIELAB": {"L*": 71, "a*": -2, "b*": 0, "C*": 2}, "sunlight_absorbed_by_an_opaque_piece_percent": 55, "daylight_through_a_10_nm_film_percent": 33, "width_of_hyperbolic_range_eV": 0.0, "absorption_of_a_small_sphere_in_water_um2_per_um3": {"400 to 700 nm": 11, "700 to 1350 nm": 6.5}, "mean_interband_ε2_from_800_to_2500_nm": 12}, "ground_state": {"method": "r²SCAN", "program": "dft", "energy_above_hull_meV_per_atom": 9, "magnetic_order": "none"}, "notes_on_the_results": {"notes": ["The free electrons' plasma energy is 4.03 eV (5.2 along a, 3.3 along b and 3.2 along c). The plasmon is given for light polarised along a, where the crystal conducts best. That polarisation's ε₁ first rises through zero at 1.85 eV, but with an ε₂ of 11 that is too damped to count as a plasmon. The lowest zero that is sharp, or has little loss, is the plasmon at 20.96 eV.", "Up to 8 eV, the mean ε₂ of the transitions between bands has local peaks of 14 at 1.2 eV and 15 at 4.4 eV. For light polarised along a, the ε₂ of the transitions between bands is already over 1 at 0.3 eV, the lowest energy that is looked at, so no onset is given. A clear window, in which it stays under 1 just above the plasmon, is looked for only where the plasmon lies under 5 eV.", "At 633 nm, depending on the polarisation, it reflects 40% along a, 37% along b and 41% along c, a contrast of 4 points.", "Between 0.5 and 5 eV, a small sphere of it in water absorbs with its most prominent peak at 0.95 eV, where its cross-section for each volume is 7.7 μm² per μm³ and ε is −1.5 + 6.9i for the polarisation that absorbs most. By 5 eV that cross-section has risen further, to 33. The sphere's plasmon needs ε₁ near −3.5 and a small ε₂.", "From 0.79 eV to 1.85 eV, ε₁ is negative for one polarisation and positive for another, and that is the widest of several such stretches. But to count as hyperbolic it has to be larger in size than ε₂ in both, and no such range is 0.05 eV wide. Within that stretch it comes nearest at 0.96 eV, where ε is −12 + 16i along a, −1.0 + 6.7i along b and 7.2 + 9.6i along c."]}, "run_times": {"this_property": ["r²SCAN single point with independent-particle optics (12 atoms, 320 k-points, 160-point k-mesh for the optics, 124 bands, k·p interpolation between the k-points): 83 s on 4 vCPUs (AMD EPYC)."]}}